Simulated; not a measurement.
{"title": "Cl* + H* → HCl(g), at the two atoms of one dimer (Si–Cl and Si–H) on otherwise H-covered Si(001)-2×1, with one P atom just under the site", "sort": "recombinative desorption", "process": "epitaxy on Si from the vapour, or its doping, pretreatment or contamination", "equation": "Cl* + H* → HCl(g)", "surface": "H-covered Si(001)-2×1, with one P atom just under the site: rows of dimers, eight to a cell. Each dangling bond bears H, except at the reacting site. The site is the two atoms of one dimer (Si and Si), of which the first bears Cl and the second H. In the equation, * marks a group on the surface.", "series": [{"series": "recombinative desorption, as a guest atom changes (reaction: Cl* + H* → HCl(g); crystal: Si; face: (001)-2×1; cover of the other sites: H; at the two atoms of one dimer (Si–Cl and Si–H))", "what_changes": "a guest atom", "here": "with one P atom just under the site"}, {"series": "recombinative desorption, as the reaction changes (crystal: Si; face: (001)-2×1; cover of the other sites: H; site: the two atoms of one dimer; a guest atom: with one P atom just under the site)", "what_changes": "the reaction", "here": "Cl* + H* → HCl(g), at the two atoms of one dimer (Si–Cl and Si–H)"}, {"series": "recombinative desorption, as the cover of the other sites changes (reaction: Cl* + H* → HCl(g); crystal: Si; face: (001)-2×1; a guest atom: with one P atom just under the site; at the two atoms of one dimer (Si–Cl and Si–H))", "what_changes": "the cover of the other sites", "here": "H"}, {"series": "recombinative desorption, as the site changes (reaction: Cl* + H* → HCl(g); crystal: Si; face: (001)-2×1; cover of the other sites: H; a guest atom: with one P atom just under the site)", "what_changes": "the site", "here": "at the two atoms of one dimer (Si–Cl and Si–H)"}], "method": {"slab": "The slab has 7 atomic layers, and was built at the bulk's r²SCAN+rVV10 lattice constants. Its lowest two layers are held, as is the underside's ending of H. The top's reconstruction and cover were chosen, and weren't tested against others. For this record DFT relaxed all but the 64 held atoms of the slab's 160 (Si₁₁₁PH₄₇Cl), in a periodic cell of 15.37 by 15.37 Å at 90° (2.36 nm²) that is 25 Å high.", "dft": "Plane-wave PAW DFT in our DFT code, with a cutoff of 510 eV (around which the plane waves fade out), the single k-point (0.25, 0.25), Gaussian smearing of 0.02 eV and a dipole correction. Each gas is one molecule in a box, at the same cutoff. Structures were converged on r²SCAN+rVV10's own forces, to 0.03 eV/Å unless a doubt says otherwise, by our optimiser, in which a learned potential only chooses the next point. Each energy is then a single point with a search for lower electronic states, magnetic ones included. The values in HSE06-D3(BJ), rev-vdW-DF2 and RPBE are such single points on r²SCAN+rVV10's structures, and not those methods' own minima or saddles. RPBE has no dispersion term, so can put a state that dispersion binds, as it does a large adsorbed molecule, far too high.", "search": "Paths were searched with the potential PET-MAD (PET-MAD-S 1.6, learned from r²SCAN without spin), with D3(BJ) added. From 3 choices of reacting atoms it relaxed 95 poses with the bonds half made, tried to climb from 3 of them to saddles, and drove the bonds from 10 other starts, and found 9 paths, repeats included. One of the lowest paths was then tried in DFT. Each saddle has a negative curvature in DFT, and was followed down on both sides. A lower path, or another reaction altogether, may exist.", "zero_point_terms": "They are harmonic, from the vibrations of 8 atoms at and around the reacting bonds, with all the others held. Each is for r²SCAN+rVV10's own states, and needn't suit a method whose value is between others.", "warnings": "The optimiser's points go through the program's interface for dynamics, which can warn of a trajectory's energy whenever the search jumps to an unrelated structure. A real change of electronic state at a given structure shows against its single point, and is then listed as a doubt."}, "known_errors": ["This sort of step missed our check against measurements. Against 6 measured barriers to the desorption of H₂ from Si, Ge and diamond, and of HCl and HBr from Ge, with zero-point terms added and the lowest of our mechanisms for each, r²SCAN+rVV10 was off by 0.33 eV on average (15% of their mean size), and too high in 4. On the same structures the error was 0.34 eV (15%) in HSE06-D3(BJ), 0.43 eV (19%) in rev-vdW-DF2, 0.49 eV (21%) in RPBE. Of 8 differences over 0.3 eV between those cases, r²SCAN+rVV10 had the right sign in 8, and was off by 0.63 eV (39%) on average. Most of the references rest on desorption peaks with an assumed prefactor, and are uncertain by about 15%. The largest misses, on diamond, are each for one mechanism. ", "In 94 random steps of this kind, a second search with two to four times the tries found a path more than 0.1 eV lower, or one with no barrier, in 6, where barriers averaged 1.0 eV. Six slower ones hadn't ended, and neither search can find a mechanism that wasn't among its routes.", "On our structures, mostly of non-metals, VASP's single points repeated 133 of r²SCAN+rVV10's barriers to 0.008 eV on average (1% of their mean size), and 159 reaction energies to 0.012 eV (1%). A finer k-mesh moved such values by under 0.01 eV on average (under 1%), and by 0.17 eV at most.", "Energies are electronic ones, extrapolated to no smearing, with no zero-point, thermal or entropy terms and no spin–orbit coupling. They hold for this slab and coverage, and the slab's size wasn't varied for this case."], "reacting_bonds": {"site_and_mechanism": "the two groups join and leave", "bonds_to_form": ["Cl160–H159"], "bonds_to_break": ["Si12–H159"], "bonds_free_to_break_or_stay": ["Si11–Cl160"]}, "outcome": "One saddle was found on the path. The path's largest rise is from the surface before the step to the products apart.", "values": [{"quantity": "barrier", "definition": "The energy of the saddle less that of the surface before the step.", "eV": {"r²SCAN+rVV10": 2.08, "HSE06-D3(BJ)": 2.16, "rev-vdW-DF2": 1.94, "RPBE": 1.85}, "agreement": "The slab's 3 methods with dispersion span 0.22 eV, or 11% of r²SCAN+rVV10's value.", "zero_point_term_to_add_eV": {"r²SCAN+rVV10": -0.12}}, {"quantity": "reverse barrier", "definition": "The energy of the saddle less that of the path's end.", "eV": {"r²SCAN+rVV10": 0.11, "HSE06-D3(BJ)": 0.26, "rev-vdW-DF2": 0.12, "RPBE": 0.25}, "agreement": "The slab's 3 methods with dispersion span 0.15 eV, or 136% of r²SCAN+rVV10's value.", "zero_point_term_to_add_eV": {"r²SCAN+rVV10": -0.06}}, {"quantity": "largest rise", "definition": "Each method's own largest rise from one state to a later one, between the reactants and the products, among the states that it calculated. In r²SCAN+rVV10 it's from the surface before the step to the products apart.", "eV": {"r²SCAN+rVV10": 2.17, "HSE06-D3(BJ)": 2.16, "rev-vdW-DF2": 1.99, "RPBE": 1.85}, "agreement": "The slab's 3 methods with dispersion span 0.18 eV, or 8% of r²SCAN+rVV10's value.", "zero_point_term_to_add_eV": {"r²SCAN+rVV10": -0.08}}, {"quantity": "reaction energy", "definition": "The energy of the products apart less that of the surface before the step. It's negative where the step releases energy. The surface after is the lowest of 3 relaxed forms.", "eV": {"r²SCAN+rVV10": 2.17, "HSE06-D3(BJ)": 2.12, "rev-vdW-DF2": 1.99, "RPBE": 1.58}, "agreement": "The slab's 3 methods with dispersion agree on the sign, and span 0.18 eV, or 8% of r²SCAN+rVV10's value. RPBE, without dispersion, has the same sign as r²SCAN+rVV10.", "zero_point_term_to_add_eV": {"r²SCAN+rVV10": -0.08}}, {"quantity": "reaction energy before anything leaves", "definition": "The energy of the path's end less that of the surface before the step.", "eV": {"r²SCAN+rVV10": 1.97, "HSE06-D3(BJ)": 1.9, "rev-vdW-DF2": 1.82, "RPBE": 1.6}, "agreement": "The slab's 3 methods with dispersion agree on the sign, and span 0.15 eV, or 8% of r²SCAN+rVV10's value. RPBE, without dispersion, has the same sign as r²SCAN+rVV10.", "zero_point_term_to_add_eV": {"r²SCAN+rVV10": -0.06}}, {"quantity": "desorption energy of what leaves", "definition": "The energy of the products apart less that of the path's end. It includes the surface's relaxation afterwards, and no barrier to it was searched for.", "eV": {"r²SCAN+rVV10": 0.19, "HSE06-D3(BJ)": 0.22, "rev-vdW-DF2": 0.17, "RPBE": -0.02}, "agreement": "The slab's 3 methods with dispersion agree on the sign, and span 0.05 eV, or 26% of r²SCAN+rVV10's value.", "zero_point_term_to_add_eV": {"r²SCAN+rVV10": -0.02}}], "rate_constants": {"about": "log₁₀ of rates in s⁻¹ over one saddle at one site, by harmonic transition-state theory. Each takes its method's energies, and r²SCAN+rVV10's quantum vibrations of the atoms that the zero-point terms cover, with those under 50 cm⁻¹ raised to that. The spread is that of the methods with dispersion. It isn't the whole error, since tunnelling, other paths, anharmonic motion and the other atoms' entropy are left out. None is given where a barrier is too low for the theory, or from a molecule that the method binds by under 3kT. They haven't been checked against measurements, and aren't rates of growth or etching.", "tables": [{"of": "From the surface before the step over the saddle.", "rates": [{"celsius": 400, "log10_per_second": {"r²SCAN+rVV10": -1.2, "HSE06-D3(BJ)": -1.7, "rev-vdW-DF2": -0.1, "RPBE": 0.6}, "spread_in_decades": 1.6}, {"celsius": 600, "log10_per_second": {"r²SCAN+rVV10": 2.3, "HSE06-D3(BJ)": 1.9, "rev-vdW-DF2": 3.1, "RPBE": 3.6}, "spread_in_decades": 1.2}, {"celsius": 800, "log10_per_second": {"r²SCAN+rVV10": 4.5, "HSE06-D3(BJ)": 4.1, "rev-vdW-DF2": 5.2, "RPBE": 5.6}, "spread_in_decades": 1.1}, {"celsius": 1000, "log10_per_second": {"r²SCAN+rVV10": 6.0, "HSE06-D3(BJ)": 5.7, "rev-vdW-DF2": 6.6, "RPBE": 6.9}, "spread_in_decades": 0.9}]}, {"of": "Backwards from the path's end over the saddle. The molecule can desorb instead, so this doesn't rank gases by how readily they react.", "rates": [{"celsius": 400, "log10_per_second": {"r²SCAN+rVV10": null, "HSE06-D3(BJ)": 11.0, "rev-vdW-DF2": null, "RPBE": null}}]}]}, "notes": ["HSE06-D3(BJ)'s values are less sure, since the program warned of the surface before the step (gap may close)."], "states": {"about": "All of these are r²SCAN+rVV10's, unless a key names another method. An atom's number is its place in the cell, and a bonded neighbour is any atom within about 1.3 times the sum of the covalent radii, which at a saddle can be a mere contact. Energies count from the surface before the step, with any arriving gas far away. An imaginary wavenumber is from DFT's curvature along a direction that the optimiser's model gave, so its size is a lower limit. Stiff vibrations are the harmonic ones above 1300 cm⁻¹, of the atoms around the reacting bonds alone. Bader's charges are left out where their basins were doubtful, and on a slab with covalent bonds between like atoms, where their signs can mislead. Löwdin's are on another scale, and are too positive by the electrons that their orbitals miss, as their mean shows. Atoms' moments are Hirshfeld's. A slab's gap and edges are those of the whole thin slab at its k-points, surface states and underside included, so they aren't the material's own. Those points omit Γ, so they can overstate even the slab's gap, and serve only to compare states. Where a molecule has no bound empty level, its LUMO is a state of its box. The dipole is the whole cell's, and is positive where its positive end is on top.", "in_order": [{"state": "the surface before the step", "is": "a minimum", "energy_eV": 0.0, "lengths_Å": {"Cl160–H159": 3.77, "Si12–H159": 1.49, "Si11–Cl160": 2.08}, "stiff_vibrations_per_cm": [2158], "bonded_neighbours_Å": {"Si11": "Cl160 2.08, P23 2.32, Si27 2.32, Si12 2.39", "Si12": "H159 1.49, Si24 2.34, Si28 2.35, Si11 2.39", "H159": "Si12 1.49", "Cl160": "Si11 2.08"}, "loewdin_charges_e": {"Si11": 0.42, "Si12": 0.14, "H159": -0.04, "Cl160": -0.24, "mean of all atoms": 0.04}, "moments_muB": {"cell": 1.0}, "gap_eV": {"r²SCAN+rVV10": 0.16, "HSE06-D3(BJ)": 0.33}, "band_edges_from_the_vacuum_eV": {"r²SCAN+rVV10": {"highest_filled": -3.7, "lowest_empty": -3.54}, "HSE06-D3(BJ)": {"highest_filled": -3.67, "lowest_empty": -3.34}}, "dipole_e_Å": 0.13}, {"state": "the path's start", "is": "a minimum", "energy_eV": 0.0, "lengths_Å": {"Cl160–H159": 3.77, "Si12–H159": 1.49, "Si11–Cl160": 2.08}}, {"state": "the saddle", "is": "a saddle", "energy_eV": 2.08, "lengths_Å": {"Cl160–H159": 1.62, "Si12–H159": 1.71, "Si11–Cl160": 3.37}, "angles_deg": {"Si12–H159–Cl160": 144, "Si11–Cl160–H159": 59}, "imaginary_wavenumber_per_cm": 597, "bonded_neighbours_Å": {"Si11": "P23 2.32, Si27 2.36, Si12 2.40", "Si12": "H159 1.71, Si24 2.36, Si28 2.37, Si11 2.40", "H159": "Cl160 1.62, Si12 1.71", "Cl160": "H159 1.62"}, "loewdin_charges_e": {"Si11": 0.15, "Si12": -0.04, "H159": 0.11, "Cl160": -0.42, "mean of all atoms": 0.04}, "moments_muB": {"cell": 1.0, "Si11": 0.58}, "gap_eV": {"r²SCAN+rVV10": 1.23, "HSE06-D3(BJ)": 1.57}, "dipole_e_Å": -0.47}, {"state": "the path's end", "is": "a minimum", "energy_eV": 1.97, "lengths_Å": {"Cl160–H159": 1.35, "Si12–H159": 2.18, "Si11–Cl160": 4.03}, "stiff_vibrations_per_cm": [2023], "bonded_neighbours_Å": {"Si11": "P23 2.33, Si27 2.36, Si12 2.41", "Si12": "Si24 2.37, Si28 2.39, Si11 2.41", "H159": "Cl160 1.35", "Cl160": "H159 1.35"}, "loewdin_charges_e": {"Si11": 0.11, "Si12": -0.18, "H159": 0.2, "Cl160": -0.27, "mean of all atoms": 0.04}, "moments_muB": {"cell": 1.0, "Si11": 0.58}, "gap_eV": {"r²SCAN+rVV10": 1.14, "HSE06-D3(BJ)": 1.47}, "dipole_e_Å": -0.33}, {"state": "the surface after the step", "is": "a minimum", "bonded_neighbours_Å": {"Si11": "P23 2.38, Si27 2.42, Si12 2.43", "Si12": "Si24 2.34, Si28 2.35, Si11 2.43"}, "loewdin_charges_e": {"Si11": -0.13, "Si12": 0.02, "mean of all atoms": 0.04}, "moments_muB": {"cell": 1.0, "Si12": 0.58}, "gap_eV": {"r²SCAN+rVV10": 1.1, "HSE06-D3(BJ)": 1.41}, "band_edges_from_the_vacuum_eV": {"r²SCAN+rVV10": {"highest_filled": -4.85, "lowest_empty": -3.75}, "HSE06-D3(BJ)": {"highest_filled": -5.0, "lowest_empty": -3.59}}, "dipole_e_Å": 0.05}, {"state": "the leaving gas", "is": "a molecule of HCl", "lengths_Å": {"Cl160–H159": 1.28}, "stiff_vibrations_per_cm": [2970], "bonded_neighbours_Å": {"H159": "Cl160 1.28", "Cl160": "H159 1.28"}, "loewdin_charges_e": {"H159": 0.28, "Cl160": -0.19, "mean of all atoms": 0.05}, "homo_lumo_gap_eV": {"r²SCAN+rVV10": 7.77, "HSE06-D3(BJ)": 8.29}}]}, "structures": {"about": "Positions in Å of the reacting groups and the atoms that hold them, with the vacuum along +z. The slab is periodic in its plane, so two bonded atoms may be printed a cell apart. The minima and saddles are r²SCAN+rVV10's.", "the path's start": "Si11 8.40 7.69 14.81; Si12 10.79 7.68 14.94; P23 7.84 5.76 13.64; Si24 11.43 5.76 13.75; Si27 7.78 9.64 13.71; Si28 11.40 9.62 13.76; H159 11.22 7.66 16.36; Cl160 7.47 7.43 16.65", "the saddle": "Si11 8.48 7.65 14.89; Si12 10.86 7.68 15.13; P23 7.85 5.77 13.67; Si24 11.41 5.81 13.80; Si27 7.78 9.60 13.75; Si28 11.42 9.57 13.81; H159 10.62 7.06 16.71; Cl160 9.69 6.06 17.59", "the path's end": "Si11 8.53 7.65 14.88; Si12 10.91 7.68 15.23; P23 7.85 5.79 13.65; Si24 11.41 5.85 13.80; Si27 7.79 9.59 13.76; Si28 11.40 9.54 13.81; H159 10.62 6.87 17.23; Cl160 10.12 6.13 18.25"}, "run_times": ["relaxations with the learned potential PET-MAD and D3(BJ) (160 atoms): 25 s on 8 vCPUs (AMD EPYC).", "search for the step's paths with the learned potential PET-MAD and D3(BJ) (160 atoms): 3,486 s on 16 vCPUs (AMD EPYC).", "r²SCAN+rVV10 relaxation in our DFT code, with the learned potential PET-MAD choosing the steps, 4 runs (158 to 160 atoms): 161 to 561 s each on 16 vCPUs (AMD EPYC, Intel Xeon).", "r²SCAN+rVV10 single point in our DFT code, with a search for lower electronic states, 7 runs (158 to 160 atoms): 196 to 337 s each on 16 vCPUs (AMD EPYC, Intel Xeon).", "r²SCAN+rVV10 search for saddles and their ends in our DFT code, with the learned potential PET-MAD choosing the steps (160 atoms): 1,091 s on 16 vCPUs (AMD EPYC).", "r²SCAN+rVV10 relaxation of a molecule in our DFT code, with the learned potential PET-MAD choosing the steps (2 atoms): 17 s on 8 vCPUs (AMD EPYC).", "r²SCAN+rVV10 single point of a molecule in our DFT code, with a search for lower electronic states (2 atoms): 12 s on 8 vCPUs (AMD EPYC).", "rev-vdW-DF2 single point of a molecule in our DFT code, with a search for lower electronic states (2 atoms): 12 s on 8 vCPUs (AMD EPYC).", "RPBE single point of a molecule in our DFT code, with a search for lower electronic states (2 atoms): 6 s on 8 vCPUs (AMD EPYC).", "HSE06-D3(BJ) single point of a molecule in our DFT code, with a search for lower electronic states (2 atoms): 13 s on 8 vCPUs (AMD EPYC).", "rev-vdW-DF2 single point in our DFT code, with a search for lower electronic states (160 atoms): 181 s on 16 vCPUs (AMD EPYC).", "RPBE single point in our DFT code, with a search for lower electronic states (160 atoms): 93 s on 16 vCPUs (AMD EPYC).", "HSE06-D3(BJ) single point in our DFT code, with a search for lower electronic states (160 atoms): 30 s on one H200.", "rev-vdW-DF2 single points on 3 structures in our DFT code, with a search for lower electronic states (160 atoms): 390 s on 16 vCPUs (AMD EPYC).", "RPBE single points on 3 structures in our DFT code, with a search for lower electronic states (160 atoms): 250 s on 16 vCPUs (AMD EPYC).", "HSE06-D3(BJ) single points on 3 structures in our DFT code, with a search for lower electronic states (160 atoms): 66 s on one H200.", "r²SCAN+rVV10 force constants by finite differences in our DFT code, 4 runs (158 to 160 atoms): 1,135 to 1,301 s each on 16 vCPUs (AMD EPYC).", "r²SCAN+rVV10 force constants by finite differences in our DFT code (2 atoms): 29 s on 8 vCPUs (AMD EPYC)."]}